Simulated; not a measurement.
{"material": "amorphous SiO₂/largely crystalline HfO₂ with an oxide layer of 75% Na and 25% Mo", "family": "dipole layers between amorphous silica and largely crystalline hafnia", "design": {"dopant": "Na", "codopant": "Mo", "share": 25}, "added_cations_1e14_per_cm2": {"Mo": 1.81, "Na": 5.44}, "method": "Learned potentials made this structure. NEP89 quenched the two films, and PET-MAD relaxed them, and then, with every mass set to 25 u, melted the middle of the stack at 5000 K, held it at 3200 K for 4.5 ps, cooled it to 1400 K in 9 ps and then to 100 K, and relaxed it. r²SCAN at 500 eV (PAW, Γ point, dipole correction) then relaxed it for up to 12 steps, towards 0.12 eV/Å. Atoms tagged 0 stayed where the potentials put them, and those tagged 2 moved as one body. The undoped stacks' and crystalline oxides' values were calculated beforehand in the DFT code, with the same PAW files. A threshold shift is the vacuum step of a blank, which is the same stack with a layer of HfO₂, less this stack's.", "check_against_measurements": "This method missed its check: for six elements, differences between mean shifts were 0.32 V off, where 0.25 was allowed and predicting no change gives 0.44. That supports a large change's direction, and not its size. The other quantities are unchecked. No measured shift was compared for Mo. No measured shift was compared for Na.", "limits": "There is no silicon channel, gate metal or fixed charge, and the layer was put at the interface by hand. The potentials have no explicit long-range electrostatics. PET-MAD's energies favour large dipoles more than r²SCAN's do, so it probably exaggerates differences between layers. The slab's free faces can set its gap. The melt's height is fixed by an assumed volume for each oxide, which the added thickness mostly repeats.", "note": "This is one small glass. Its step scatters from glass to glass by 0.6 to 1.2 V, depending on the layer, so only the mean of many is a prediction. A state's shares are as the DFT code divides it among the atoms, and another division would give other shares.", "zero_of_the_shifts": "The blank only adds HfO₂ to HfO₂, which should shift nothing, yet its vacuum step lies 0.26 ± 0.05 V from that of the stack with no layer, for an unknown cause. So the zero of these shifts is unsure by about that much, and those from the blank were mostly more negative than the measured ones.", "threshold_shift_of_all_cells_V": {"mean": -1.388, "standard_error": 0.07, "cells": 127, "mean_from_the_stack_with_no_layer": -1.122}, "r2SCAN": {"vacuum_step_hafnia_less_silica_eV": 0.743, "slab_gap_eV": 2.868, "highest_filled_state_shares": {"Si": 0.0, "O": 0.95, "Hf": 0.05, "Na": 0.01, "Mo": 0.0}, "lowest_empty_state_shares": {"Si": 0.0, "O": 0.37, "Hf": 0.04, "Na": 0.01, "Mo": 0.58}, "threshold_shift_V": -2.162, "largest_force_left_eV_per_angstrom": 0.062, "dopants": {"Mo": {"effective_coordination_number": 3.91, "oxygen_bond_angstrom": 1.79, "share_of_its_oxygens_on_Si": 0.22, "share_of_its_oxygens_on_Hf": 0.44}, "Na": {"effective_coordination_number": 4.44, "oxygen_bond_angstrom": 2.353, "share_of_its_oxygens_on_Si": 0.54, "share_of_its_oxygens_on_Hf": 0.38}}, "Si_O_Si_bridges": 44, "oxygens_on_one_Si": 8, "O_O_bonds": 0}, "structure_from_the_learned_potentials": {"cell_angstrom": [10.5, 10.5, 29.0], "elements": "Si O O Si Si Si Si O O Si Si O Si O O O O O O Si O O Si O O O O Si O Si O Si O O O O O O Si O O O Si O Si O Si Si O Si O Si Si O O Si O O O O O O O Si O Si O O O O O O O O O Hf Hf Hf O O O Hf O Hf O Hf O Hf Hf Hf O O O Hf O O Hf Hf O O Hf Hf O O O Hf O O Hf O O Hf O O O O O Hf Hf O O Hf O O Hf O O Hf Hf O O O O O O O O O O O Hf O O O O Na Na Mo O O Na O O O Na O Na O Na O Mo", "tags": "00011000001101010111011001100101111101110100111110001101111001001010101012121222221222212211211211212121112211121121212211221222211121121121112211111111111111111", "positions_angstrom": [[0.76, 0.581, 6.049], [4.452, 4.374, 8.215], [8.65, 3.185, 6.938], [3.042, 3.73, 13.591], [9.992, 5.549, 10.291], [4.683, 7.5, 6.748], [5.706, 1.906, 6.141], [0.191, 9.733, 6.755], [2.17, 0.05, 5.396], [8.631, 1.666, 6.349], [7.115, 6.053, 10.924], [4.443, 8.306, 10.684], [9.533, 9.768, 7.898], [9.984, 4.726, 16.026], [4.379, 6.017, 6.135], [0.784, 4.906, 11.021], [1.183, 1.844, 6.974], [10.349, 1.142, 12.381], [8.676, 5.656, 11.211], [6.572, 0.487, 11.164], [5.341, 3.475, 5.877], [5.814, 0.064, 9.723], [6.086, 3.48, 12.452], [3.704, 10.429, 7.651], [3.813, 7.754, 8.104], [10.295, 9.07, 11.693], [10.379, 7.084, 9.832], [9.352, 4.511, 7.542], [2.787, 3.875, 6.238], [2.389, 5.143, 11.239], [4.206, 8.718, 5.758], [3.414, 4.806, 16.344], [10.246, 9.824, 9.323], [7.17, 3.712, 13.577], [4.696, 7.956, 13.417], [5.856, 9.922, 12.167], [7.197, 1.58, 5.598], [6.651, 7.348, 11.803], [3.58, 3.388, 9.26], [6.215, 4.731, 11.312], [8.646, 0.603, 7.591], [3.394, 3.968, 10.738], [1.56, 3.396, 7.185], [2.054, 3.38, 8.731], [3.288, 7.781, 9.684], [2.662, 5.165, 12.839], [0.359, 8.62, 10.25], [0.37, 2.104, 13.674], [1.964, 8.715, 9.932], [7.62, 7.162, 7.897], [9.89, 1.242, 5.356], [4.726, 0.668, 8.681], [5.37, 8.354, 12.033], [1.872, 2.663, 13.106], [8.622, 8.436, 7.894], [9.346, 10.306, 12.34], [7.094, 6.62, 9.364], [3.903, 1.8, 9.548], [4.532, 3.282, 13.045], [9.582, 4.357, 9.138], [0.354, 4.46, 6.906], [8.641, 9.929, 13.668], [4.675, 0.869, 5.421], [4.265, 4.461, 6.59], [8.195, 0.278, 11.137], [3.661, 10.243, 6.026], [2.819, 6.355, 10.273], [8.454, 5.859, 7.313], [0.553, 1.217, 15.005], [5.608, 1.663, 7.758], [6.237, 2.031, 11.583], [6.298, 7.531, 7.01], [4.841, 1.746, 19.903], [6.566, 1.567, 23.642], [10.083, 8.561, 20.015], [5.128, 1.566, 22.116], [6.238, 1.353, 18.499], [10.384, 5.061, 22.112], [6.241, 10.314, 21.83], [9.011, 5.06, 23.58], [3.715, 6.821, 21.637], [10.378, 1.565, 22.113], [2.926, 8.68, 16.0], [5.126, 8.567, 22.122], [3.713, 10.319, 21.634], [7.714, 10.314, 23.214], [8.973, 3.305, 21.629], [3.54, 6.883, 19.534], [7.716, 6.813, 23.215], [7.717, 3.31, 23.212], [4.846, 10.318, 18.071], [4.468, 5.746, 15.532], [3.755, 8.571, 23.594], [0.613, 4.908, 18.079], [10.095, 4.977, 19.955], [8.966, 6.815, 21.63], [3.487, 10.239, 19.522], [8.871, 10.214, 19.502], [1.314, 8.566, 23.641], [1.934, 3.266, 17.988], [2.464, 6.815, 23.219], [8.587, 3.293, 19.576], [6.25, 3.314, 21.821], [10.143, 1.543, 20.044], [10.075, 0.024, 17.93], [3.371, 3.467, 19.434], [1.0, 3.313, 21.821], [6.572, 5.062, 23.642], [0.778, 1.595, 18.332], [9.885, 3.163, 18.059], [4.88, 5.028, 19.896], [2.466, 3.313, 23.216], [6.119, 8.494, 16.067], [4.928, 8.559, 20.007], [0.993, 6.815, 21.828], [7.626, 1.433, 19.894], [0.991, 10.316, 21.828], [8.831, 6.859, 19.452], [2.462, 10.316, 23.218], [9.007, 8.565, 23.585], [10.157, 6.678, 17.95], [6.206, 8.576, 18.176], [3.757, 1.566, 23.591], [3.722, 3.312, 21.633], [6.218, 5.17, 18.096], [6.242, 6.816, 21.831], [1.32, 5.063, 23.642], [10.378, 8.566, 22.114], [5.133, 5.063, 22.118], [2.124, 5.678, 16.796], [9.776, 3.264, 13.865], [2.471, 8.554, 19.256], [8.963, 10.316, 21.628], [2.284, 5.255, 19.503], [2.686, 10.464, 13.981], [6.567, 8.564, 23.645], [2.351, 1.429, 19.636], [7.595, 5.084, 19.621], [1.314, 1.569, 23.643], [7.616, 8.571, 19.665], [4.505, 7.702, 15.408], [8.724, 6.112, 14.134], [3.76, 5.064, 23.587], [9.007, 1.56, 23.587], [6.899, 3.175, 18.131], [3.507, 1.098, 12.227], [9.679, 2.094, 10.344], [1.818, 10.137, 15.462], [4.312, 4.097, 17.557], [7.35, 6.85, 17.913], [0.398, 6.765, 15.476], [2.102, 0.464, 17.079], [7.297, 4.742, 16.1], [2.956, 3.733, 15.185], [9.059, 0.019, 15.855], [7.415, 10.33, 17.861], [7.645, 8.092, 14.321], [4.772, 6.93, 17.936], [0.757, 8.593, 17.938], [0.429, 9.054, 15.406], [8.603, 4.567, 14.907]]}, "structure_after_r2SCAN": {"cell_angstrom": [10.5, 10.5, 29.0], "elements": "Si O O Si Si Si Si O O Si Si O Si O O O O O O Si O O Si O O O O Si O Si O Si O O O O O O Si O O O Si O Si O Si Si O Si O Si Si O O Si O O O O O O O Si O Si O O O O O O O O O Hf Hf Hf O O O Hf O Hf O Hf O Hf Hf Hf O O O Hf O O Hf Hf O O Hf Hf O O O Hf O O Hf O O Hf O O O O O Hf Hf O O Hf O O Hf O O Hf Hf O O O O O O O O O O O Hf O O O O Na Na Mo O O Na O O O Na O Na O Na O Mo", "tags": "00011000001101010111011001100101111101110100111110001101111001001010101012121222221222212211211211212121112211121121212211221222211121121121112211111111111111111", "positions_angstrom": [[0.76, 0.581, 6.049], [4.452, 4.374, 8.215], [8.65, 3.185, 6.938], [3.224, 3.574, 13.38], [10.044, 5.543, 10.232], [4.683, 7.5, 6.748], [5.706, 1.906, 6.141], [0.191, 9.733, 6.755], [2.17, 0.05, 5.396], [8.631, 1.666, 6.349], [7.159, 6.056, 10.874], [4.536, 8.273, 10.612], [9.533, 9.768, 7.898], [10.485, 4.677, 15.567], [4.379, 6.017, 6.135], [0.812, 4.926, 11.027], [1.183, 1.844, 6.974], [10.511, 0.957, 12.253], [8.721, 5.664, 11.14], [6.663, 0.39, 11.064], [5.341, 3.475, 5.877], [5.831, 0.004, 9.656], [6.241, 3.429, 12.24], [3.704, 10.429, 7.651], [3.813, 7.754, 8.104], [10.326, 8.899, 11.625], [10.46, 7.036, 9.696], [9.352, 4.511, 7.542], [2.787, 3.875, 6.238], [2.418, 5.13, 11.227], [4.206, 8.718, 5.758], [3.78, 4.566, 15.987], [10.303, 9.767, 9.282], [7.5, 3.61, 13.173], [4.638, 7.828, 13.285], [5.9, 9.884, 12.099], [7.197, 1.58, 5.598], [6.717, 7.317, 11.797], [3.58, 3.377, 9.246], [6.267, 4.707, 11.14], [8.646, 0.603, 7.591], [3.422, 3.969, 10.71], [1.56, 3.396, 7.185], [2.054, 3.38, 8.731], [3.335, 7.763, 9.684], [2.734, 5.063, 12.817], [0.419, 8.56, 10.171], [0.649, 1.934, 13.456], [2.025, 8.704, 9.912], [7.62, 7.162, 7.897], [9.89, 1.242, 5.356], [4.726, 0.668, 8.681], [5.41, 8.308, 12.0], [2.11, 2.488, 12.824], [8.622, 8.436, 7.894], [9.435, 10.19, 12.206], [7.086, 6.648, 9.343], [3.916, 1.793, 9.553], [4.73, 3.202, 12.846], [9.582, 4.357, 9.138], [0.354, 4.46, 6.906], [8.673, 9.897, 13.525], [4.675, 0.869, 5.421], [4.265, 4.461, 6.59], [8.271, 0.152, 11.027], [3.661, 10.243, 6.026], [2.852, 6.346, 10.274], [8.454, 5.859, 7.313], [0.84, 1.194, 14.863], [5.608, 1.663, 7.758], [6.412, 1.979, 11.373], [6.298, 7.531, 7.01], [5.173, 1.663, 19.408], [6.914, 1.479, 23.146], [10.413, 8.466, 19.517], [5.476, 1.478, 21.62], [6.566, 1.276, 18.01], [10.732, 4.973, 21.616], [6.589, 10.226, 21.334], [9.359, 4.972, 23.084], [4.063, 6.733, 21.141], [10.726, 1.477, 21.617], [3.017, 8.42, 15.645], [5.474, 8.479, 21.626], [4.061, 10.231, 21.138], [8.062, 10.226, 22.718], [9.321, 3.217, 21.133], [3.845, 6.782, 19.073], [8.064, 6.725, 22.719], [8.065, 3.222, 22.716], [5.174, 10.233, 17.601], [4.853, 5.411, 15.088], [4.103, 8.483, 23.098], [0.98, 4.824, 17.648], [10.446, 4.881, 19.46], [9.314, 6.727, 21.134], [3.787, 10.157, 19.02], [9.194, 10.118, 19.027], [1.662, 8.478, 23.145], [2.281, 3.178, 17.517], [2.812, 6.727, 22.723], [8.95, 3.175, 19.088], [6.598, 3.226, 21.325], [10.471, 1.488, 19.532], [10.402, -0.069, 17.469], [3.694, 3.323, 19.002], [1.348, 3.225, 21.325], [6.92, 4.974, 23.146], [1.106, 1.508, 17.824], [10.225, 3.09, 17.543], [5.234, 4.973, 19.422], [2.814, 3.225, 22.72], [6.299, 8.341, 15.654], [5.257, 8.447, 19.494], [1.341, 6.727, 21.332], [7.944, 1.333, 19.403], [1.339, 10.228, 21.332], [9.164, 6.767, 18.972], [2.81, 10.228, 22.722], [9.355, 8.477, 23.089], [10.494, 6.576, 17.458], [6.522, 8.503, 17.733], [4.105, 1.478, 23.095], [4.07, 3.224, 21.137], [6.561, 5.04, 17.716], [6.59, 6.728, 21.335], [1.668, 4.975, 23.146], [10.726, 8.478, 21.618], [5.481, 4.975, 21.622], [2.591, 5.598, 16.392], [10.072, 3.145, 13.492], [2.793, 8.451, 18.809], [9.311, 10.228, 21.132], [2.627, 5.143, 19.062], [2.877, 10.325, 13.653], [6.915, 8.476, 23.148], [2.663, 1.356, 19.176], [7.952, 4.973, 19.18], [1.662, 1.481, 23.147], [7.95, 8.483, 19.195], [4.68, 7.391, 15.284], [9.142, 6.062, 13.756], [4.108, 4.976, 23.09], [9.355, 1.472, 23.091], [7.284, 3.081, 17.648], [3.716, 0.966, 11.983], [9.008, 2.721, 11.516], [2.062, 9.943, 15.138], [4.7, 3.883, 17.18], [7.636, 6.747, 17.481], [0.926, 6.737, 15.05], [2.471, 0.239, 16.764], [7.749, 4.675, 15.704], [3.188, 3.437, 14.962], [9.27, 0.008, 15.55], [7.73, 10.229, 17.376], [7.968, 7.941, 14.202], [5.032, 6.825, 17.411], [1.057, 8.492, 17.543], [0.588, 9.013, 14.947], [9.051, 4.53, 14.547]]}, "run_times": ["melt and quench of 2 cells with the learned potential PET-MAD, 64 runs (161 atoms): 1,928 to 7,036 s each on 4 vCPUs (AMD EPYC, Intel Xeon).", "r²SCAN relaxation, 127 runs (161 atoms): 103 to 718 s each on 16 vCPUs (AMD EPYC, Intel Xeon).", "HSE06 single point, 4 runs (161 atoms): 745 to 790 s each on 16 vCPUs (AMD EPYC, Intel Xeon)."]}